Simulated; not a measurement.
{"formula": "LaGaO3", "space_group": "Pnma", "property": "the elastic constants, and the bulk, shear and Young's moduli", "method": {"name": "small strains, starting from the crystal as relaxed in BEEF-vdW", "program": "VASP 6.6.1", "run_in": "BEEF-vdW", "as_run": ["VASP strained the relaxed crystal, in BEEF-vdW."], "in_general": "The cell is strained slightly along each independent direction, its atoms are relaxed, and the elastic constants are read from the stresses, in the ground state's own method and magnetic order. The moduli are Hill's means for a dense polycrystal at 0 K. They say how a perfect crystal gives at first, and nothing of when it yields or breaks. Our DFT code, VASP or ABINIT gives the forces and stresses, and our own scripts fit the constants to them. Outside our DFT code they also relax the atoms, and they correct VASP's stress for its cutoff."}, "notes": ["VASP strained the relaxed crystal, in BEEF-vdW."], "structure": {"cell": {"a": 5.603, "b": 7.917, "c": 5.583}, "sites": [["La", "4c", 0.0315, 0.25, 0.4928], ["Ga", "4a", 0, 0, 0], ["O", "4c", -0.0148, 0.25, 0.9232], ["O", "8d", 0.2155, 0.5412, 0.7163]], "relaxed_in": "BEEF-vdW", "starting_structure": "a measured one from the Crystallography Open Database"}, "values": {"bulk_modulus_in_GPa": 148, "shear_modulus_in_GPa": 74, "Young's_modulus_in_GPa": 191}, "notes_on_the_results": {"notes": ["Elastic constants in GPa (atoms relaxed under strains of about 1%, x along a and y in the plane of a and b): C₁₁ = 216, C₁₂ = 97.2, C₁₃ = 92.6, C₂₂ = 228, C₂₃ = 122, C₃₃ = 271, C₄₄ = 86.8, C₅₅ = 61.5, C₆₆ = 95.3.", "A polycrystal, by Hill's mean: bulk modulus 148 GPa, shear modulus 74.3 GPa, Young's modulus 191 GPa, Poisson's ratio 0.28."]}, "run_times": {"this_calculation": ["The learned potential PET-OMat, finite-difference Hessian to precondition DFT's relaxation, 7 runs (20 atoms): 9 to 10 s each on 4 vCPUs (AMD EPYC), summing to 68 s.", "VASP, BEEF-vdW relaxation in a fixed cell for the elastic constants, 7 runs (20 atoms, 90 k-points): from 3.3 min (2 steps) to 14 min (5 steps) on 32 vCPUs, summing to 58 min.", "Together these used 31 vCPU-hours."]}}